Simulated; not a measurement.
{"material": "LaScO₃/KNbO₃ on LaScO₃(001)", "family": "junctions of perovskite oxides", "design": {"substrate": "LaScO3", "face": "001", "first": "LaScO3", "second": "KNbO3"}, "junction": "LaScO₃/KNbO₃ on LaScO₃(001)", "structure": "perovskite", "substrate": "LaScO₃", "face": "(001)", "method": {"program": "dft", "version": "0.2.0 for most permittivities and relaxations of superlattices", "settings": "PAW at 520 eV. Each layer is relaxed in r²SCAN as a strained bulk crystal. Its band edges are those of a dielectric-dependent hybrid, which is PBE0 with its share of exact exchange set once to the inverse of the layer's electronic permittivity in r²SCAN. r²SCAN adds the shifts from a finer k-mesh and from spin–orbit coupling. The potentials at the atoms of an r²SCAN superlattice line up the two layers, whose middles are held while the interfaces relax, and the barriers are the mean of its two interfaces'."}, "check_against_measurements": {"summary": "The barrier for holes was compared with five measured junctions (Schafranek et al., 2011; Treske et al., 2015; Baniecki et al., 2017; Kim et al., 2019; Hoffmann et al., 2026), which are too few for a verdict. Two of the five are photoemission values that their authors think 0.3 and 0.4 eV too small, and two more junctions were left out since laboratories disagree. Its mean error was 0.58 eV in a value, more than the measured values' mean size of 0.34 eV, and 0.43 eV in a change between two junctions, which beats predicting no change (0.73 eV) only through one of the five. Two barriers calculated as 1.1 eV were measured as 0.16 and 0.30 eV, and one calculated as −0.54 eV as 0.15 eV. HSE06, which hadn't been chosen beforehand, did better on the same five, with 0.37 eV in a value and 0.16 eV in a change. The barrier for electrons did worse than predicting no change, with a mean error of 1.2 eV on six junctions, whose values were derived from valence offsets and gaps, or from tunnelling fits that their authors call underestimates (Kim et al., 2017 and 2019; Cho et al., 2021). Alloys and the gaps are unchecked.", "properties": {"barrier for holes": {"bar": "missed, with too few cases, an error in a change of 0.43 eV, against a bar of 0.35 and 0.73 for predicting no change, and an error in a value of 0.58 eV, against a bar of 0.17", "least_change_taken_as_resolved": "0.75 eV"}}, "failed": {"barrier for electrons": "an error in a change of 0.83 eV, against a bar of 0.13 and 0.27 for predicting no change"}}, "warnings": "An alloy is one small ordered cell, the interfaces are undoped, and the atoms don't vibrate. Whether a layer could be grown, or would relax its strain, separate or take another structure, is untested. Each bulk layer keeps a centre of inversion, so a ferroelectric is calculated unpolarised. The superlattice's free planes can polarise. In five junctions with a titanate, barring their moves in the plane changed the r²SCAN line-up by up to 0.05 eV. Relaxed in the DFT code's r²SCAN, eleven alloys' lattice constants lay from 0.1% below to 0.8% above the interpolated ones, so an alloy's strains can be out by that much. Two B cations in equal amounts are in rock-salt order, whose gap may be far from a random alloy's. The layers share an AO plane at one interface and a BO₂ plane at the other, and the barriers are the mean of the two. Those planes leave no charge even where the cations' valences differ, so any electron gas is left out.", "definitions": "The barrier for electrons is the second layer's conduction edge less the first's, and that for holes is the first's valence edge less the second's. Of the four methods, the last is the result, and the only one that the check against measurements speaks of. The substrate only sets the lattice in the plane. Strain is positive under tension, against a lattice that in an alloy is interpolated linearly between calculated ones.", "barriers_from_the_first_layer_into_the_second_eV": {"r²SCAN": {"electrons": -2.55, "holes": -0.029}, "HSE06": {"electrons": -3.012, "holes": -0.035}, "dielectric-dependent hybrid": {"electrons": -3.063, "holes": -0.287}, "that hybrid with spin–orbit coupling": {"electrons": -3.105, "holes": -0.278}}, "calculated_alignment": "straddling (type I)", "layers": [{"material": "LaScO₃", "is_an_ordered_model_of_an_alloy": false, "strains_along_the_cell_vectors_in_the_plane_percent": [0.0, 0.0], "principal_strains_in_the_plane_percent": [0.0, 0.0], "strain_along_the_growth_percent": -0.12, "mean_bonds_A": {"Sc–O": 2.104}, "mean_B_O_B_angles_degrees": {"in the plane": 149.3, "across the plane": 147.5}, "electronic_permittivity_r2scan": 4.64, "share_of_exact_exchange": 0.216, "orbitals_of_the_edges_r2scan": {"valence": {"O 2p": 0.96, "La 5p": 0.011, "La 5d": 0.019, "La 4f": 0.006}, "conduction": {"O 2p": 0.022, "Sc 3d": 0.63, "La 5d": 0.099, "La 4f": 0.249}}, "gap_eV": {"r²SCAN": 4.437, "HSE06": 5.776, "dielectric-dependent hybrid": 6.172, "that hybrid with spin–orbit coupling": 6.168}, "structure_before_relaxing_A": {"symbols": ["O", "O", "O", "O", "O", "O", "O", "O", "O", "O", "O", "O", "Sc", "Sc", "Sc", "Sc", "La", "La", "La", "La"], "cell": [[5.733, 0.0, 0.0], [0.0, 5.733, 0.0], [0.0, 0.0, 8.107]], "positions": [[1.289925, 1.576575, -0.202692], [4.156425, 1.289925, 0.202692], [1.576575, 4.443075, -0.202692], [4.443075, 4.156425, 0.202692], [0.286626, 0.0, 2.02675], [2.579874, 2.8665, 2.02675], [1.289925, 1.576575, 4.256192], [4.156425, 1.289925, 3.850808], [1.576575, 4.443075, 4.256192], [4.443075, 4.156425, 3.850808], [-0.286626, 0.0, 6.08025], [3.153126, 2.8665, 6.08025], [0.0, 0.0, 0.0], [2.8665, 2.8665, 0.0], [0.0, 0.0, 4.0535], [2.8665, 2.8665, 4.0535], [2.8665, 0.0, 2.02675], [0.0, 2.8665, 2.02675], [2.8665, 0.0, 6.08025], [0.0, 2.8665, 6.08025]]}, "structure_after_relaxing_A": {"symbols": ["O", "O", "O", "O", "O", "O", "O", "O", "O", "O", "O", "O", "Sc", "Sc", "Sc", "Sc", "La", "La", "La", "La"], "cell": [[5.733, 0.0, 0.0], [0.0, 5.733, 0.0], [0.0, 0.0, 8.097501]], "positions": [[1.182107, 1.69116, 7.6738], [4.048607, 1.17534, 0.423701], [1.684393, 4.55766, 7.6738], [4.550893, 4.04184, 0.423701], [0.56364, 0.175148, 2.024375], [2.30286, 3.041648, 2.024375], [1.182107, 1.69116, 4.472452], [4.048607, 1.17534, 3.625049], [1.684393, 4.55766, 4.472452], [4.550893, 4.04184, 3.625049], [5.16936, -0.175148, 6.073126], [3.43014, 2.691352, 6.073126], [0.0, 0.0, -0.0], [2.8665, 2.8665, -0.0], [0.0, 0.0, 4.048751], [2.8665, 2.8665, 4.048751], [2.921745, -0.229547, 2.024375], [-0.055245, 2.636953, 2.024375], [2.811255, 0.229547, 6.073126], [0.055245, 3.096047, 6.073126]]}}, {"material": "KNbO₃", "is_an_ordered_model_of_an_alloy": false, "strains_along_the_cell_vectors_in_the_plane_percent": [1.43, 1.43], "principal_strains_in_the_plane_percent": [1.43, 1.43], "strain_along_the_growth_percent": -0.52, "mean_bonds_A": {"Nb–O": 2.014}, "mean_B_O_B_angles_degrees": {"in the plane": 180.0, "across the plane": 180.0}, "electronic_permittivity_r2scan": 5.81, "share_of_exact_exchange": 0.172, "orbitals_of_the_edges_r2scan": {"valence": {"O 2p": 1.0}, "conduction": {"Nb 4d": 1.0}}, "gap_eV": {"r²SCAN": 1.857, "HSE06": 2.728, "dielectric-dependent hybrid": 2.822, "that hybrid with spin–orbit coupling": 2.785}, "structure_before_relaxing_A": {"symbols": ["O", "O", "O", "O", "O", "O", "O", "O", "O", "O", "O", "O", "Nb", "Nb", "Nb", "Nb", "K", "K", "K", "K"], "cell": [[5.733, 0.0, 0.0], [0.0, 5.733, 0.0], [0.0, 0.0, 7.924057]], "positions": [[1.289925, 1.576575, -0.19813], [4.156425, 1.289925, 0.19813], [1.576575, 4.443075, -0.19813], [4.443075, 4.156425, 0.19813], [0.286609, 0.0, 1.981014], [2.579891, 2.8665, 1.981014], [1.289925, 1.576575, 4.160158], [4.156425, 1.289925, 3.763899], [1.576575, 4.443075, 4.160158], [4.443075, 4.156425, 3.763899], [-0.286609, 0.0, 5.943043], [3.153109, 2.8665, 5.943043], [0.0, 0.0, 0.0], [2.8665, 2.8665, 0.0], [0.0, 0.0, 3.962029], [2.8665, 2.8665, 3.962029], [2.8665, 0.0, 1.981014], [0.0, 2.8665, 1.981014], [2.8665, 0.0, 5.943043], [0.0, 2.8665, 5.943043]]}, "structure_after_relaxing_A": {"symbols": ["O", "O", "O", "O", "O", "O", "O", "O", "O", "O", "O", "O", "Nb", "Nb", "Nb", "Nb", "K", "K", "K", "K"], "cell": [[5.733, 0.0, 0.0], [0.0, 5.733, 0.0], [0.0, 0.0, 7.950226]], "positions": [[1.433238, 1.433248, 7.949945], [4.299738, 1.433252, 0.000281], [1.433262, 4.299748, 7.949945], [4.299762, 4.299752, 0.000281], [0.000409, -3e-06, 1.987557], [2.866091, 2.866497, 1.987557], [1.433238, 1.433248, 3.975394], [4.299738, 1.433252, 3.974832], [1.433262, 4.299748, 3.975394], [4.299762, 4.299752, 3.974832], [5.732591, 3e-06, 5.96267], [2.866909, 2.866503, 5.96267], [-0.0, -0.0, 0.0], [2.8665, 2.8665, 0.0], [-0.0, 0.0, 3.975113], [2.8665, 2.8665, 3.975113], [2.866489, -2e-06, 1.987557], [1.1e-05, 2.866498, 1.987557], [2.866511, 2e-06, 5.96267], [-1.1e-05, 2.866502, 5.96267]]}}], "superlattice": {"thicknesses_A": {"KNbO₃": 21.9, "LaScO₃": 26.3}, "atoms_held": [1, 3, 6, 8, 11, 14, 17, 20, 23, 26, 29, 31, 34, 36, 39, 42, 45, 48, 51, 53, 56, 59, 63, 66, 70, 73, 76, 79, 82, 85, 89, 92, 95, 98, 102, 105, 108, 111, 115, 118], "structure_before_relaxing_A": {"symbols": ["O", "O", "O", "O", "O", "O", "O", "O", "O", "O", "O", "O", "O", "O", "O", "O", "O", "O", "O", "O", "O", "O", "O", "O", "O", "O", "O", "O", "O", "O", "O", "O", "O", "Nb", "Nb", "Nb", "Nb", "Nb", "Nb", "Nb", "Nb", "Nb", "Nb", "Nb", "K", "K", "K", "K", "K", "K", "K", "K", "K", "K", "K", "O", "O", "O", "O", "O", "O", "O", "O", "O", "O", "O", "O", "O", "O", "O", "O", "O", "O", "O", "O", "O", "O", "O", "O", "O", "O", "O", "O", "O", "O", "O", "O", "O", "O", "O", "O", "O", "O", "O", "Sc", "Sc", "Sc", "Sc", "Sc", "Sc", "Sc", "Sc", "Sc", "Sc", "Sc", "Sc", "Sc", "La", "La", "La", "La", "La", "La", "La", "La", "La", "La", "La", "La", "La"], "cell": [[5.733, 0.0, 0.0], [0.0, 5.733, 0.0], [0.0, 0.0, 48.18]], "positions": [[1.433238, 1.433248, 48.179719], [1.433238, 1.433248, 7.949945], [1.433238, 1.433248, 15.900171], [4.299738, 1.433252, 7.950507], [4.299738, 1.433252, 15.900733], [1.433262, 4.299748, 48.179719], [1.433262, 4.299748, 7.949945], [1.433262, 4.299748, 15.900171], [4.299762, 4.299752, 7.950507], [4.299762, 4.299752, 15.900733], [0.000409, 5.732997, 1.987557], [0.000409, 5.732997, 9.937783], [0.000409, 5.732997, 17.888009], [2.866091, 2.866497, 1.987557], [2.866091, 2.866497, 9.937783], [2.866091, 2.866497, 17.888009], [1.433238, 1.433248, 3.975394], [1.433238, 1.433248, 11.92562], [1.433238, 1.433248, 19.875846], [4.299738, 1.433252, 3.974832], [4.299738, 1.433252, 11.925058], [4.299738, 1.433252, 19.875284], [1.433262, 4.299748, 3.975394], [1.433262, 4.299748, 11.92562], [1.433262, 4.299748, 19.875846], [4.299762, 4.299752, 3.974832], [4.299762, 4.299752, 11.925058], [4.299762, 4.299752, 19.875284], [5.732591, 3e-06, 5.96267], [5.732591, 3e-06, 13.912896], [2.866909, 2.866503, 5.96267], [2.866909, 2.866503, 13.912896], [2.866909, 2.866503, 21.863122], [-0.0, -0.0, -0.0], [-0.0, -0.0, 7.950226], [-0.0, -0.0, 15.900452], [2.8665, 2.8665, 7.950226], [2.8665, 2.8665, 15.900452], [-0.0, -0.0, 3.975113], [-0.0, -0.0, 11.925339], [-0.0, -0.0, 19.875565], [2.8665, 2.8665, 3.975113], [2.8665, 2.8665, 11.925339], [2.8665, 2.8665, 19.875565], [2.866489, 5.732998, 1.987557], [2.866489, 5.732998, 9.937783], [2.866489, 5.732998, 17.888009], [1.1e-05, 2.866498, 1.987557], [1.1e-05, 2.866498, 9.937783], [1.1e-05, 2.866498, 17.888009], [2.866511, 2e-06, 5.96267], [2.866511, 2e-06, 13.912896], [5.732989, 2.866502, 5.96267], [5.732989, 2.866502, 13.912896], [5.732989, 2.866502, 21.863122], [1.182107, 1.69116, 23.463796], [1.182107, 1.69116, 31.561297], [1.182107, 1.69116, 39.658798], [4.048607, 1.17534, 24.311198], [4.048607, 1.17534, 32.408699], [4.048607, 1.17534, 40.5062], [4.048607, 1.17534, 0.423701], [1.684393, 4.55766, 23.463796], [1.684393, 4.55766, 31.561297], [1.684393, 4.55766, 39.658798], [4.550893, 4.04184, 24.311198], [4.550893, 4.04184, 32.408699], [4.550893, 4.04184, 40.5062], [4.550893, 4.04184, 0.423701], [0.56364, 0.175148, 25.911872], [0.56364, 0.175148, 34.009373], [0.56364, 0.175148, 42.106874], [2.30286, 3.041648, 25.911872], [2.30286, 3.041648, 34.009373], [2.30286, 3.041648, 42.106874], [1.182107, 1.69116, 28.359949], [1.182107, 1.69116, 36.45745], [1.182107, 1.69116, 44.554951], [4.048607, 1.17534, 27.512546], [4.048607, 1.17534, 35.610047], [4.048607, 1.17534, 43.707548], [1.684393, 4.55766, 28.359949], [1.684393, 4.55766, 36.45745], [1.684393, 4.55766, 44.554951], [4.550893, 4.04184, 27.512546], [4.550893, 4.04184, 35.610047], [4.550893, 4.04184, 43.707548], [5.16936, 5.557852, 21.863122], [5.16936, 5.557852, 29.960623], [5.16936, 5.557852, 38.058124], [5.16936, 5.557852, 46.155625], [3.43014, 2.691352, 29.960623], [3.43014, 2.691352, 38.058124], [3.43014, 2.691352, 46.155625], [-0.0, -0.0, 23.887497], [-0.0, -0.0, 31.984998], [-0.0, -0.0, 40.082499], [2.8665, 2.8665, 23.887497], [2.8665, 2.8665, 31.984998], [2.8665, 2.8665, 40.082499], [2.8665, 2.8665, -0.0], [-0.0, -0.0, 27.936248], [-0.0, -0.0, 36.033749], [-0.0, -0.0, 44.13125], [2.8665, 2.8665, 27.936248], [2.8665, 2.8665, 36.033749], [2.8665, 2.8665, 44.13125], [2.921745, 5.503453, 25.911872], [2.921745, 5.503453, 34.009373], [2.921745, 5.503453, 42.106874], [5.677755, 2.636953, 25.911872], [5.677755, 2.636953, 34.009373], [5.677755, 2.636953, 42.106874], [2.811255, 0.229547, 21.863122], [2.811255, 0.229547, 29.960623], [2.811255, 0.229547, 38.058124], [2.811255, 0.229547, 46.155625], [0.055245, 3.096047, 29.960623], [0.055245, 3.096047, 38.058124], [0.055245, 3.096047, 46.155625]]}, "structure_after_relaxing_A": {"symbols": ["O", "O", "O", "O", "O", "O", "O", "O", "O", "O", "O", "O", "O", "O", "O", "O", "O", "O", "O", "O", "O", "O", "O", "O", "O", "O", "O", "O", "O", "O", "O", "O", "O", "Nb", "Nb", "Nb", "Nb", "Nb", "Nb", "Nb", "Nb", "Nb", "Nb", "Nb", "K", "K", "K", "K", "K", "K", "K", "K", "K", "K", "K", "O", "O", "O", "O", "O", "O", "O", "O", "O", "O", "O", "O", "O", "O", "O", "O", "O", "O", "O", "O", "O", "O", "O", "O", "O", "O", "O", "O", "O", "O", "O", "O", "O", "O", "O", "O", "O", "O", "O", "Sc", "Sc", "Sc", "Sc", "Sc", "Sc", "Sc", "Sc", "Sc", "Sc", "Sc", "Sc", "Sc", "La", "La", "La", "La", "La", "La", "La", "La", "La", "La", "La", "La", "La"], "cell": [[5.733, 0.0, 0.0], [0.0, 5.733, 0.0], [0.0, 0.0, 48.18]], "positions": [[1.301536, 1.477217, 47.743498], [1.433238, 1.433248, 7.949945], [1.388625, 1.420892, 15.882408], [4.299738, 1.433252, 7.950507], [4.260037, 1.456812, 15.922368], [1.474026, 4.444272, 47.732], [1.433262, 4.299748, 7.949945], [1.393569, 4.317622, 15.881073], [4.299762, 4.299752, 7.950507], [4.252701, 4.286283, 15.925383], [0.147105, 5.753759, 1.940186], [0.000409, 5.732997, 9.937783], [0.038529, 5.715108, 17.889344], [2.760634, 2.913484, 2.054819], [2.866091, 2.866497, 9.937783], [2.759707, 2.84606, 17.884694], [1.44273, 1.450219, 4.019112], [1.433238, 1.433248, 11.92562], [1.439351, 1.373959, 20.037534], [4.292989, 1.457931, 3.938004], [4.299738, 1.433252, 11.925058], [4.283716, 1.399106, 19.764212], [1.414344, 4.339513, 4.021996], [1.433262, 4.299748, 11.92562], [1.500588, 4.343829, 20.035169], [4.338348, 4.347723, 3.939128], [4.299762, 4.299752, 11.925058], [4.290294, 4.288622, 19.772977], [5.715827, 0.018975, 5.962347], [5.732591, 3e-06, 13.912896], [2.883759, 2.893871, 5.984171], [2.866909, 2.866503, 13.912896], [3.09559, 2.742094, 21.760258], [-0.063675, 0.025077, 0.026267], [0.0, 0.0, 7.950226], [0.161743, 0.004837, 15.8993], [2.8665, 2.8665, 7.950226], [3.017095, 2.872078, 15.90115], [0.017638, -0.15653, 4.013892], [0.0, 0.0, 11.925339], [-0.0349, 0.162746, 19.887417], [2.858528, 2.692935, 3.941675], [2.8665, 2.8665, 11.925339], [2.891271, 3.049966, 19.876136], [2.876966, 5.671175, 2.004491], [2.866489, 5.732998, 9.937783], [2.893001, 5.780911, 17.856706], [-0.016871, 2.82045, 2.008183], [1.1e-05, 2.866498, 9.937783], [0.042715, 2.910865, 17.873226], [2.874862, -0.03956, 5.986047], [2.866511, 2e-06, 13.912896], [5.729372, 2.825786, 5.985749], [5.732989, 2.866502, 13.912896], [5.757009, 2.976325, 21.929859], [1.366734, 1.545939, 23.613439], [1.182107, 1.69116, 31.561297], [1.182635, 1.690171, 39.658628], [4.119559, 1.185604, 24.173026], [4.048607, 1.17534, 32.408699], [4.049675, 1.180499, 40.510281], [4.257049, 1.305826, 0.023478], [1.819212, 4.617473, 23.564854], [1.684393, 4.55766, 31.561297], [1.680937, 4.557474, 39.657383], [4.545585, 4.08179, 24.349636], [4.550893, 4.04184, 32.408699], [4.545826, 4.047345, 40.512982], [4.455876, 4.239953, 0.012542], [0.552225, 0.144066, 25.929714], [0.56364, 0.175148, 34.009373], [0.555759, 0.177237, 42.095346], [2.324274, 3.045555, 25.921358], [2.30286, 3.041648, 34.009373], [2.302701, 3.045489, 42.09428], [1.196819, 1.689558, 28.357712], [1.182107, 1.69116, 36.45745], [1.134271, 1.72872, 44.508413], [4.066609, 1.186366, 27.487587], [4.048607, 1.17534, 35.610047], [4.015208, 1.144062, 43.738601], [1.694267, 4.556795, 28.36867], [1.684393, 4.55766, 36.45745], [1.72461, 4.601789, 44.504916], [4.572002, 4.03289, 27.522408], [4.550893, 4.04184, 35.610047], [4.580552, 4.009402, 43.756226], [5.386794, 5.69165, 21.782502], [5.169882, 5.561543, 29.963098], [5.16936, 5.557852, 38.058124], [5.27383, 5.637406, 46.129435], [3.437464, 2.687788, 29.963409], [3.43014, 2.691352, 38.058124], [3.327251, 2.729182, 46.118941], [0.079587, -0.040407, 23.917421], [0.0, 0.0, 31.984998], [-0.004137, 0.001331, 40.073823], [2.861495, 2.878624, 23.924879], [2.8665, 2.8665, 31.984998], [2.86635, 2.867722, 40.075069], [2.866627, 2.909327, -0.013566], [0.006619, -0.001348, 27.938162], [0.0, 0.0, 36.033749], [0.017471, -0.008069, 44.106217], [2.8832, 2.875951, 27.939467], [2.8665, 2.8665, 36.033749], [2.837836, 2.860186, 44.114313], [2.938701, 5.529844, 25.875077], [2.921745, 5.503453, 34.009373], [2.914615, 5.500087, 42.102341], [5.696154, 2.640138, 25.897675], [5.677755, 2.636953, 34.009373], [5.676179, 2.632937, 42.106062], [2.852873, 0.255344, 22.031332], [2.811943, 0.231309, 29.958696], [2.811255, 0.229547, 38.058124], [2.839872, 0.184806, 46.144013], [0.062233, 3.096551, 29.950818], [0.055245, 3.096047, 38.058124], [-0.021914, 3.029396, 46.153447]]}}, "run_times": ["r²SCAN relaxation of a strained layer in the DFT code, 4 runs (20 atoms): 23 to 60 s each on 16 vCPUs (AMD EPYC, Intel Xeon).", "r²SCAN bands and permittivity of a strained layer in the DFT code, 2 runs (20 atoms): 54 to 61 s each on 16 vCPUs (AMD EPYC).", "r²SCAN, HSE06, dielectric-dependent hybrid and spin–orbit levels of a strained layer in the DFT code, 2 runs (20 atoms): 97 to 133 s each on 16 vCPUs (AMD EPYC).", "r²SCAN relaxation of the superlattice (120 atoms): 308 s on 16 vCPUs (Intel Xeon)."]}